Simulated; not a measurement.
{"formula": "Cs2Be2S3", "space_group": "C2/c", "property": "spin–orbit splittings at the band edges", "method": {"name": "r²SCAN with spin–orbit coupling", "program": "dft", "known_error": "In our tests on 11 semiconductors with no atom heavier than tellurium, r²SCAN's split-off energies were typically 5% under the measured ones (in Carrier and Wei, arXiv:cond-mat/0403409), while its gaps are usually too narrow, and its spin splittings have had only one test against measurement (Sakano et al., arXiv:1205.3005)."}, "notes": ["The bands, and so the gap, were made self-consistent with spin–orbit coupling, with no atom moved.", "The crystal has an inversion, which with time reversal keeps every level twofold, so no band's spins are split.", "Coordinates of k are in the reciprocal axes of the conventional cell.", "The remaining notes are on the crystal's structure and ground state.", "The gap in r²SCAN+rVV10 is typically 20 to 30% too narrow, by our tests."], "values": {"r²SCAN_gap_without_the_coupling_eV": 3.85, "r²SCAN_gap_with_the_coupling_eV": 3.84, "valence_top_at": "zone-boundary point k = (0, 1, 0)", "conduction_bottom_at": "near k = (0.08, 1, −0.29)", "valence_spin_splitting_meV": 0, "valence_spin_splitting_coefficient_α_eV_Å": 0, "conduction_spin_splitting_meV": 0, "conduction_spin_splitting_coefficient_α_eV_Å": 0}, "structure": {"cell": {"a": 9.294, "b": 12.795, "c": 6.933, "beta": 103.48}, "sites": [["Cs", "8f", 0.2452, 0.0979, 0.0729], ["Be", "8f", 0.1534, 0.3009, 0.4049], ["S", "4e", 0, 0.3968, 0.25], ["S", "8f", 0.1286, 0.1678, 0.5485]], "relaxed_in": "r²SCAN+rVV10", "starting_structure": "a guess, made by putting other elements into another crystal's structure, and relaxing or resizing it with learned potentials"}, "ground_state": {"method": "r²SCAN+rVV10", "program": "dft", "energy_above_hull_meV_per_atom": 23, "magnetic_order": "none"}, "notes_on_the_results": {"notes": ["Without the coupling, neither edge is a threefold level that lies clear of the other bands, so no split-off energy is given."]}, "run_times": {"this_property": ["r²SCAN single point, 2 runs (14 atoms): 5 s (24 k-points) and 22 s (96 k-points) on 4 vCPUs.", "r²SCAN single point with band energies (14 atoms, 24 k-points, bands at 68 k-points): 9 s on 16 vCPUs (Intel Xeon).", "r²SCAN single point with band energies, 2 runs (14 atoms, 24 k-points): 8 s (bands at 16 k-points) and 15 s (bands at 10 k-points) on 4 vCPUs.", "r²SCAN+SOC single point with band energies (14 atoms, 24 k-points, with a search for the band edges over many further k-points): 9 s on 16 vCPUs (AMD EPYC).", "Together these used 8.1 vCPU-minutes."]}}